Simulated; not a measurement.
{"formula": "Ca2CdSnCl8", "space_group": "P2/m", "property": "Bader charges", "method": {"name": "r²SCAN+rVV10, with Bader's analysis of the density", "program": "our DFT code", "known_error": "In our tests on over 100 crystals, our DFT code's and VASP's mean charges of an element differed by 0.01 e in the median, and by about 0.3 e at most, in perchlorates, where our DFT code's match a calculation with all the electrons."}, "notes": ["Sites are numbered by element in the order of the structure's list, and are given only where an element's atoms differ by 0.05 e or more.", "A Bader charge is not an oxidation state: in a salt it's usually smaller, and in an alloy it also counts how the atoms share the space.", "Our own script averages the atoms' charges, and gives any maximum of the density on a bond between two like atoms of a non-metal or metalloid to those atoms.", "The values leave out spin–orbit coupling.", "The remaining notes are on the crystal's structure and ground state.", "The gap of a halide in r²SCAN+rVV10 is typically 25 to 35% too narrow, by our tests."], "values": {"mean_charges_e": {"Ca": 1.61, "Cd": 1.26, "Sn": 1.38, "Cl": -0.73}, "charges_of_unlike_sites_e": {"Cl1": -0.75, "Cl2": -0.77, "Cl3": -0.7}, "mean_basin_volumes_Å3": {"Ca": 13.2, "Cd": 16.0, "Sn": 22.3, "Cl": 32.5}}, "structure": {"cell": {"a": 6.145, "b": 8.269, "c": 6.436, "beta": 89.96}, "sites": [["Ca", "2i", 0, 0.2433, 0], ["Cd", "1g", 0.5, 0, 0.5], ["Sn", "1h", 0.5, 0.5, 0.5], ["Cl", "2m", 0.2463, 0, 0.1635], ["Cl", "2n", 0.2356, 0.5, 0.1443], ["Cl", "4o", 0.2597, 0.233, 0.6549]], "relaxed_in": "r²SCAN+rVV10", "starting_structure": "a calculated one from the Alexandria database"}, "ground_state": {"method": "r²SCAN+rVV10", "program": "our DFT code", "energy_above_hull_meV_per_atom": 35, "magnetic_order": "none"}, "run_times": {"this_property": ["Our DFT code, r²SCAN+rVV10 single point with Bader charges (12 atoms, 108 k-points): 14 s on 16 vCPUs (Intel Xeon)."]}}